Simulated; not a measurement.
{"formula": "YAsS3", "space_group": "Ama2", "property": "infrared spectrum", "method": {"name": "r²SCAN+rVV10, from the harmonic vibrations at Γ and the Born charges, with the response to a field in r²SCAN", "program": "dft", "known_error": "In our tests of r²SCAN on 200 measured infrared and Raman lines of 41 crystals, half of the frequencies were within 1.6% and nine in ten within 7%, soft ones worst, but no intensity was compared with a measurement."}, "notes": ["By symmetry, the optical modes are 6A2, seen in Raman spectra alone; and 7A1 + 6B1 + 8B2, seen in both Raman and infrared spectra.", "Only a few kinds of bond are examined in naming a mode's motion, so it may also stretch others.", "The lines are at their harmonic, transverse frequencies. Stability away from Γ wasn't calculated. Intensities are areas, averaged over directions and for a mole of the formula as it's written. A relative one has the largest as 100, and is null where symmetry forbids the line. Brackets give the direction of the field that is absorbed. Only the main shares of the kinetic energy are given.", "The remaining notes are on the crystal's structure and ground state.", "The gap in r²SCAN+rVV10 is typically 20 to 30% too narrow, by our tests."], "caution": "Some of these results are doubtful; see the notes after them.", "structure": {"cell": {"a": 10.147, "b": 7.558, "c": 7.006}, "sites": [["Y", "4a", 0, 0, 0], ["As", "4b", 0.25, 0.1793, 0.3726], ["S", "4b", 0.25, 0.3858, 0.6089], ["S", "8c", 0.0794, 0.2913, 0.2028]], "relaxed_in": "r²SCAN+rVV10", "starting_structure": "a calculated one from the Alexandria database"}, "values": {"infrared_active_lines": 21, "strongest_line_cm-1": 285, "its_intensity_km_per_mol": 548, "total_intensity_km_per_mol": 2020, "highest_polar_longitudinal_frequency_cm-1": 374, "lines": [{"frequency_cm-1": 48, "symmetry": "B1 (∥ a)", "relative_intensity": 0, "raman_active": true, "kinetic_energy": "Y 45%, S 45%"}, {"frequency_cm-1": 63, "symmetry": "B2 (∥ b)", "relative_intensity": 0, "raman_active": true, "kinetic_energy": "As 61%, S 36%", "motion": "shifts AsS₃ groups"}, {"frequency_cm-1": 65, "symmetry": "A2", "relative_intensity": null, "raman_active": true, "kinetic_energy": "Y 52%, S 44%"}, {"frequency_cm-1": 80, "symmetry": "A1 (∥ c)", "relative_intensity": 0, "raman_active": true, "kinetic_energy": "As 44%, S 35%, Y 21%", "motion": "shifts AsS₃ groups"}, {"frequency_cm-1": 85, "symmetry": "B2 (∥ b)", "relative_intensity": 0, "raman_active": true, "kinetic_energy": "S 66%, Y 31%"}, {"frequency_cm-1": 95, "symmetry": "A2", "relative_intensity": null, "raman_active": true, "kinetic_energy": "As 58%, S 32%"}, {"frequency_cm-1": 103, "symmetry": "A1 (∥ c)", "relative_intensity": 0, "raman_active": true, "kinetic_energy": "S 52%, As 42%"}, {"frequency_cm-1": 116, "symmetry": "B1 (∥ a)", "relative_intensity": 0, "raman_active": true, "kinetic_energy": "Y 46%, S 37%, As 17%"}, {"frequency_cm-1": 124, "symmetry": "A2", "relative_intensity": null, "raman_active": true, "kinetic_energy": "S 75%, Y 17%"}, {"frequency_cm-1": 136, "symmetry": "B2 (∥ b)", "relative_intensity": 7, "raman_active": true, "kinetic_energy": "As 41%, Y 38%, S 20%"}, {"frequency_cm-1": 149, "symmetry": "B1 (∥ a)", "relative_intensity": 18, "raman_active": true, "kinetic_energy": "S 47%, Y 43%"}, {"frequency_cm-1": 155, "symmetry": "A1 (∥ c)", "relative_intensity": 0, "raman_active": true, "kinetic_energy": "S 67%, Y 18%, As 15%", "motion": "bends AsS₃ groups"}, {"frequency_cm-1": 170, "symmetry": "B2 (∥ b)", "relative_intensity": 7, "raman_active": true, "kinetic_energy": "S 69%, Y 26%"}, {"frequency_cm-1": 192, "symmetry": "A1 (∥ c)", "relative_intensity": 3, "raman_active": true, "kinetic_energy": "S 74%, As 21%", "motion": "bends AsS₃ groups"}, {"frequency_cm-1": 208, "symmetry": "B2 (∥ b)", "relative_intensity": 1, "raman_active": true, "kinetic_energy": "Y 50%, S 41%"}, {"frequency_cm-1": 245, "symmetry": "B1 (∥ a)", "relative_intensity": 58, "raman_active": true, "kinetic_energy": "S 82%, Y 16%", "motion": "turns AsS₃ groups"}, {"frequency_cm-1": 263, "symmetry": "A2", "relative_intensity": null, "raman_active": true, "kinetic_energy": "S 90%", "motion": "turns AsS₃ groups"}, {"frequency_cm-1": 283, "symmetry": "B1 (∥ a)", "relative_intensity": 25, "raman_active": true, "kinetic_energy": "S 78%", "motion": "bends AsS₃ groups"}, {"frequency_cm-1": 284, "symmetry": "A2", "relative_intensity": null, "raman_active": true, "kinetic_energy": "S 89%", "motion": "bends AsS₃ groups"}, {"frequency_cm-1": 285, "symmetry": "B2 (∥ b)", "relative_intensity": 100, "raman_active": true, "kinetic_energy": "S 73%", "motion": "stretches Y–S"}, {"frequency_cm-1": 287, "symmetry": "A1 (∥ c)", "relative_intensity": 84, "raman_active": true, "kinetic_energy": "S 73%", "motion": "stretches Y–S"}, {"frequency_cm-1": 313, "symmetry": "A1 (∥ c)", "relative_intensity": 19, "raman_active": true, "kinetic_energy": "S 83%, As 17%", "motion": "stretches As–S antisymmetrically"}, {"frequency_cm-1": 316, "symmetry": "B2 (∥ b)", "relative_intensity": 3, "raman_active": true, "kinetic_energy": "S 80%, As 16%", "motion": "stretches As–S antisymmetrically"}, {"frequency_cm-1": 331, "symmetry": "B1 (∥ a)", "relative_intensity": 34, "raman_active": true, "kinetic_energy": "S 74%, As 25%", "motion": "stretches As–S antisymmetrically"}, {"frequency_cm-1": 362, "symmetry": "A2", "relative_intensity": null, "raman_active": true, "kinetic_energy": "S 70%, As 30%", "motion": "stretches As–S antisymmetrically"}, {"frequency_cm-1": 369, "symmetry": "A1 (∥ c)", "relative_intensity": 4, "raman_active": true, "kinetic_energy": "S 79%, As 21%", "motion": "stretches As–S symmetrically"}, {"frequency_cm-1": 370, "symmetry": "B2 (∥ b)", "relative_intensity": 3, "raman_active": true, "kinetic_energy": "S 78%, As 21%", "motion": "stretches As–S symmetrically"}]}, "ground_state": {"method": "r²SCAN+rVV10", "program": "dft", "energy_above_hull_meV_per_atom": 82, "magnetic_order": "none"}, "notes_on_the_results": {"notes": ["The second strongest line, at 287 cm⁻¹, is 84% as strong as the strongest, so a small error could make them change places.", "The Born charges, as means over directions and each element's atoms, are 3.65 for Y, 2.26 for As and −1.97 for S. A line's dipole needn't follow from the mean Born charges, since their principal values run from 3.05 to 4.58 for Y, from 0.92 to 3.22 for As and from −3.32 to −0.67 for S."]}, "run_times": {"this_property": ["r²SCAN+rVV10 finite-difference Γ-point phonons with their ground state (10 atoms, 72 k-points): 60 s on 16 vCPUs (AMD EPYC).", "r²SCAN DFPT permittivity and Born charges with their ground state (10 atoms, 72 k-points, further k-points of its own for the field's response): 30 s on 16 vCPUs (AMD EPYC).", "Together these used 24 vCPU-minutes."]}}